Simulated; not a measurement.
{"formula": "ZrOTe", "space_group": "P4/nmm", "property": "spin–orbit splittings at the band edges", "method": {"name": "r²SCAN with spin–orbit coupling", "program": "dft", "known_error": "In our tests on 11 semiconductors with no atom heavier than tellurium, r²SCAN's split-off energies were typically 5% under the measured ones (in Carrier and Wei, arXiv:cond-mat/0403409), while its gaps are usually too narrow, and its spin splittings have had only one test against measurement (Sakano et al., arXiv:1205.3005)."}, "notes": ["The bands, and so the gap, were made self-consistent with spin–orbit coupling, with no atom moved.", "The crystal has an inversion, which with time reversal keeps every level twofold, so no band's spins are split.", "Coordinates of k are in the reciprocal axes of the conventional cell.", "The remaining notes are on the crystal's structure and ground state.", "With spin–orbit coupling a gap in r²SCAN+rVV10 is usually too narrow, so it needn't be nearer the real one than the gap without."], "caution": "The crystal's structure or ground state is in some doubt; see the notes after the results.", "structure": {"origin_choice": 2, "cell": {"a": 3.646, "c": 8.987}, "sites": [["Zr", "2c", 0.25, 0.25, 0.1334], ["O", "2a", 0.75, 0.25, 0], ["Te", "2c", 0.25, 0.25, 0.6818]], "relaxed_in": "r²SCAN+rVV10", "starting_structure": "a calculated one from the Alexandria database"}, "values": {"r²SCAN_gap_without_the_coupling_eV": 0.86, "r²SCAN_gap_with_the_coupling_eV": 0.62, "valence_top_at": "Γ", "conduction_bottom_at": "near k = (0.28, 0.28, 0.49)", "valence_spin_splitting_meV": 0, "valence_spin_splitting_coefficient_α_eV_Å": 0, "conduction_spin_splitting_meV": 0, "conduction_spin_splitting_coefficient_α_eV_Å": 0}, "ground_state": {"method": "r²SCAN+rVV10", "program": "dft", "energy_above_hull_meV_per_atom": 21, "magnetic_order": "none"}, "notes_on_the_results": {"notes": ["Without the coupling, neither edge is a threefold level that lies clear of the other bands, so no split-off energy is given.", "The remaining notes are on the crystal's structure and ground state.", "At its size, the gap in r²SCAN+rVV10 is typically 20 to 40% too narrow, by our tests, and can be under half the real one."]}, "run_times": {"this_property": ["r²SCAN single point, 2 runs (6 atoms): 6 s (100 k-points) and 6 s (294 k-points) on 4 vCPUs (AMD EPYC).", "r²SCAN single point with band energies, 2 runs (6 atoms, 196 k-points): 7 s (bands at 17 k-points) and 11 s (bands at 123 k-points) on 4 vCPUs (AMD EPYC).", "r²SCAN+SOC single point with band energies (6 atoms, 128 k-points, with a search for the band edges over many further k-points): 19 s on 16 vCPUs (AMD EPYC).", "Together these used 7.1 vCPU-minutes."]}}